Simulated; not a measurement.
{"formula": "CsTl2InF6", "space_group": "R-3m", "property": "refractive index and optical absorption", "method": {"name": "r²SCAN by independent particles, moved to HSE06's gap, without excitons, local fields, phonons or spin–orbit coupling", "program": "dft", "known_error": "In our tests on 54 crystals with direct gaps over 1.2 eV, it missed the refractive index measured below the gap by 3% on average, while Abbe numbers were about a quarter too high, and absorption near the edge was often only half the measured."}, "notes": ["The onsets rest on HSE06's gap, which is too narrow in such halides, and leave out excitons, which lower a real edge and so take back part of that error. In our tests on five, that gap lay from 1.5 eV under the measured edge of absorption to 0.3 above it.", "In our tests on five halides of Tl or Pb, HSE06's gap with the coupling was 0.4 to 1.0 eV narrower than the measured one.", "Coordinates of k are in the reciprocal axes of the conventional cell.", "The remaining notes are on the crystal's structure and ground state.", "Without spin–orbit coupling, the gap in r²SCAN of a halide of Tl or Pb is typically about 10% too narrow.", "With spin–orbit coupling a gap in r²SCAN is usually too narrow, so it needn't be nearer the real one than the gap without."], "caution": "Some of these results are doubtful; see the notes after them.", "values": {"refractive_index_at_long_wavelengths": 1.61, "electronic_permittivity": 2.59, "refractive_index_at_589_nm": 1.63, "refractive_index_at_589_nm_by_polarisation": {"across c": 1.64, "along c": 1.62}, "birefringence_at_long_wavelengths": 0.016, "birefringence_at_589_nm": 0.018, "abbe_number": 35, "onset_of_direct_absorption_at_1_per_μm_eV": 5.67, "onset_above_band_gap_eV": 0.04, "onset_of_direct_absorption_at_10_per_μm_eV": 5.75, "direct_absorption_at_589_nm_per_μm": 0, "efficiency_of_an_ideal_solar_cell_0.5_μm_thick_by_direct_absorption_percent": 0.0}, "structure": {"cell": {"a": 6.25, "c": 20.644}, "sites": [["Cs", "3a", 0, 0, 0], ["Tl", "6c", 0, 0, 0.204], ["In", "3b", 0, 0, 0.5], ["F", "18h", 0.1626, 0.8374, 0.5542]], "relaxed_in": "r²SCAN", "starting_structure": "a calculated one from the Alexandria database"}, "ground_state": {"method": "r²SCAN", "program": "dft", "energy_above_hull_meV_per_atom": 14, "magnetic_order": "none"}, "notes_on_the_results": {"notes": ["Every transition is moved up by 0.67 eV, which makes the least direct gap 5.67 eV, as in HSE06. The band gap in HSE06 is 5.63 eV, and without phonons nothing is absorbed between the two.", "The transition across r²SCAN's least direct gap, at the zone-boundary point k = (0, 0.5, 1), is allowed: its Kane energy 2|p|²/m is 2.96 eV, as a mean over polarisations (3.7 across c and 1.4 along c). That is summed over the 2 transitions within about 0.03 eV of the lowest.", "The polarisations' onsets lie close together: their spread, from where one reaches 1 per μm to where all do, is 0.02 eV.", "Up to 13 eV, the mean ε₂, smoothed by 0.1 eV, has 7 peaks, of which the lowest in energy and the most prominent are 2.0 at 6.0 eV, 3.3 at 6.9 eV, 3.8 at 7.8 eV and 1.7 at 11.6 eV.", "Spin–orbit coupling, which is left out, narrows the least direct gap by 0.15 eV, and may move the onsets by as much."]}, "run_times": {"this_property": ["HSE06 single point with band energies (10 atoms, 25 k-points, bands at 4 k-points): 20 s on 16 vCPUs (Intel Xeon).", "r²SCAN single point with independent-particle optics (10 atoms, 108 k-points, 89 bands, k·p interpolation between the k-points): 49 s on 4 vCPUs (Intel Xeon).", "r²SCAN single point with independent-particle optics (10 atoms, 108 k-points, 1 k-point for the optics, 26 empty bands): 16 s on 4 vCPUs (Intel Xeon).", "Together these used 9.7 vCPU-minutes."]}}